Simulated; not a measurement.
{"formula": "WC", "space_group": "P-6m2", "property": "sound speeds, the Debye temperature, and rough estimates of the thermal conductivity", "method": {"name": "Christoffel's equation for sound, starting from the crystal as relaxed in LAK", "program": "VASP 6.6.1", "run_in": "LAK", "by_quantity": ["Debye temperature, longitudinal speed of sound, transverse speed of sound: LAK, from the elastic constants"], "in_general": "The elastic constants, from strained cells in the ground state's own method, give the speeds and the Debye temperature. Cahill's model gives the conductivity of a glass, and Slack's formula a rough one for the crystal, with no scattering calculated and the anharmonicity guessed from Poisson's ratio. In our test on 51 measured crystals, with r²SCAN's elastic constants, Slack's was typically off by a factor of 2.6, either way. The ground state's own program gives the stresses. Our own scripts fit the elastic constants to them, and apply the published formulas."}, "values": {"longitudinal_sound_speed_of_a_polycrystal_in_km/s": 7.2, "shear_sound_speed_of_a_polycrystal_in_km/s": 4.42, "Debye_mean_of_the_sound_speeds_in_km/s": 4.86, "highest_sound_speed_in_any_direction_in_km/s": 8.07, "lowest_sound_speed_in_any_direction_in_km/s": 4.08, "acoustic_impedance_of_a_polycrystal_in_MRayl": 110.7, "Debye_temperature_from_the_elastic_constants_in_K": 660, "least_lattice_thermal_conductivity_at_300_K_by_Cahill's_model_in_W/(m_K)": 1.43, "lattice_thermal_conductivity_at_300_K_by_Slack's_formula_in_W/(m_K)": null}, "structure": {"cell": {"a": 2.926, "c": 2.851}, "sites": [["W", "1a", 0, 0, 0], ["C", "1d", "1/3", "2/3", 0.5]], "relaxed_in": "LAK", "starting_structure": "a measured one from the Crystallography Open Database"}, "notes_on_the_results": {"notes": ["Sound, from the elastic constants by VASP's LAK: in a polycrystal 7.20 km/s lengthwise and 4.42 in shear, from a bulk modulus of 395 GPa, a shear modulus of 301 GPa and a density of 15.39 g/cm³. Its acoustic impedance is 110.7 MRayl.", "The three waves' speeds in km/s are 6.94, 4.50 and 4.08 along a; 8.07, 4.50 and 4.50 along c. Over all directions they range from 4.08 to 8.07.", "Debye temperature: 660 K, from a mean speed of 4.86 km/s, which is over the single crystal's directions and weights the slowest waves most.", "Cahill's model gives 1.43 W/(m K) at 300 K for the conductivity that its lattice would have as a glass, which is roughly the least that it could have.", "In LAK it is a metal, whose electrons carry and scatter heat, so Slack's estimate is left out."]}, "run_times": {"this_calculation": ["The learned potential PET-OMat, finite-difference Hessian to precondition DFT's relaxation, 4 runs (2 atoms): 1 to 8 s each on 4 vCPUs (Intel Xeon), summing to 18 s.", "VASP, LAK relaxation in a fixed cell for the elastic constants, 2 runs (2 atoms, 22,736 k-points, 1 step): 53 to 59 s each on 16 vCPUs (AMD EPYC).", "VASP, LAK relaxation in a fixed cell for the elastic constants, 2 runs (2 atoms, 22,736 k-points): 7.0 min (3 steps) and 7.9 min (2 steps) on 32 vCPUs.", "Together these used 8.4 vCPU-hours."]}}